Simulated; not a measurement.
{"material": "amorphous La₅₅Hf₂₇Zr₁₈ oxide", "family": "amorphous high-κ oxides", "design": {"base": "La", "second": "Hf", "second_percent": 27, "third": "Zr", "third_percent": 18, "fourth": null, "fourth_percent": 0, "nitrogen": 0}, "nominal_atomic_percent": {"Hf": 9.91, "La": 20.18, "O": 63.3, "Zr": 6.61}, "method": "One cell of this glass, which learned potentials quenched from the melt and DFT then relaxed. One cell's values scatter about the glass's. Springs kept the hot anions from pairing. So fast a quench leaves more disorder than a real glass has, and the composition may really crystallise or unmix. VASP then calculated the cells in r²SCAN+rVV10 at one k-point, without spin. A cell counts as relaxed if no force is over 0.15 eV/Å. A learned potential proposes how the ions follow a strain or a field, and directions in which it slides are pinned. That can leave one cell's modulus a fifth too high. The moduli are Voigt's averages, an upper bound. Neighbours are counted within 1.32 times the cation's usual distance to its three nearest anions, and their means are over the cations. The mean bond length averages each kind of bond's median. The formation energy is from the elements' crystals and molecules, whose runs had their own cutoff and k-meshes, with no correction. The electrons' responses are plain r²SCAN's. The spectrum is of independent electrons on a finer mesh, with the empty bands raised by HSE06's shift. Tauc's line is fitted where α is 30,000 to 200,000 per cm, and no gap is given where it ends well below the cells' lowest transitions. The index is at 633 nm, from ε∞ in a finite field, with that spectrum's dispersion.", "check_against_measurements": {"summary": "Against measurements on dense films and bulk glasses of oxides and oxynitrides, this method's mean error, and its root-mean-square error in a change, were: density 1% low and 5% (45 cases); Young's modulus 18% low and 21% (29 cases); index 1% high and 3% (34 cases); dielectric constant κ 3% low and 37% (76 cases); Tauc gap 13% low and 23% (31 cases, and 1 with no value). Over amorphous materials of all sorts, they were 1% high and 2% for 50 bond lengths, and 1% high and 13% for 53 coordination numbers. No formation energy or thermal conductivity was compared.", "properties": {"density": {"bar": "met", "least_change_taken_as_resolved": "12%"}, "Young's modulus": {"bar": "missed, with an error in a change of 21% (23% among films), against a bar of 11% and 64% for predicting no change", "least_change_taken_as_resolved": "26%"}, "refractive index": {"bar": "missed, with an error in a change of 4.1% among films, against a bar of 3.5% and 19% for predicting no change", "least_change_taken_as_resolved": "7%"}, "dielectric constant κ": {"bar": "missed, with an error in a change of 37% (45% among films), against a bar of 15% and 90% for predicting no change", "least_change_taken_as_resolved": "57%"}, "Tauc gap": {"bar": "missed, with an error in a change of 23%, against a bar of 9% and 39% for predicting no change", "least_change_taken_as_resolved": "26%"}, "mean bond length": {"bar": "missed, with an error in a change of 2.7% among films, against a bar of 2% and 22% for predicting no change", "least_change_taken_as_resolved": "4%"}, "mean coordination number": {"bar": "missed, with an error in a change of 13% (15% among films), against a bar of 10% and 69% for predicting no change", "least_change_taken_as_resolved": "17%"}}}, "known_limit": "In the comparison with measurements, five of nine films with much La or Zr had a calculated κ of 1.6 to 1.8 times the measured one, though two of LaLuO₃ had a third too little. So a rise in κ that comes from adding either may not be real.", "atoms_in_the_cell": {"Hf": 10, "La": 20, "O": 62, "Zr": 6}, "density_g_per_cm3": 6.83, "youngs_modulus_gpa": 107.622, "mean_coordination": 6.528, "mean_bond_length_angstrom": 2.327, "formation_energy_ev_per_atom": -3.742, "static_dielectric_constant": 21.382, "refractive_index": 2.062, "tauc_gap_ev": 5.261, "bulk_modulus_gpa": 90.834, "shear_modulus_gpa": 41.313, "electronic_dielectric_constant": 4.124, "hse06_gap_between_levels_at_gamma_ev": 4.858, "failures": [], "structure_from_the_learned_potential": {"cubic_cell_side_angstrom": 11.426, "positions_angstrom": {"Hf": [[3.128, 2.079, 1.12], [0.136, 7.285, 1.338], [9.386, 9.085, 4.19], [5.831, 3.408, 11.089], [8.958, 5.063, 0.27], [7.8, 9.528, 7.535], [7.969, 3.413, 5.31], [3.481, 7.716, 3.219], [11.271, 5.963, 9.686], [0.017, 3.087, 0.934]], "La": [[10.829, 1.169, 4.846], [9.449, 3.022, 8.988], [2.27, 0.958, 9.282], [6.38, 7.121, 5.279], [6.11, 0.035, 9.924], [5.376, 3.218, 7.705], [4.196, 9.996, 7.162], [6.733, 0.099, 5.149], [5.965, 6.75, 1.124], [2.854, 8.709, 10.278], [6.1, 6.704, 8.999], [8.365, 1.407, 1.804], [1.175, 4.697, 3.892], [0.691, 11.079, 1.83], [2.832, 5.098, 10.847], [10.139, 6.545, 6.656], [5.218, 3.891, 3.264], [3.119, 1.896, 5.352], [9.141, 9.143, 10.722], [3.078, 6.35, 6.903]], "O": [[4.28, 3.964, 1.0], [6.023, 2.576, 5.347], [1.802, 6.769, 2.539], [6.167, 9.225, 6.265], [6.694, 2.866, 1.427], [8.004, 3.494, 7.249], [6.808, 2.34, 9.692], [8.757, 10.549, 2.749], [9.802, 4.343, 4.752], [2.389, 9.475, 3.316], [10.75, 4.71, 7.972], [7.881, 7.461, 7.446], [10.771, 1.657, 2.309], [10.607, 4.928, 1.931], [3.996, 10.541, 9.577], [0.975, 5.634, 5.987], [7.253, 4.953, 4.298], [11.038, 10.287, 3.802], [7.474, 8.349, 0.637], [5.433, 5.657, 7.035], [4.07, 7.86, 8.447], [7.071, 9.193, 9.416], [3.781, 1.042, 7.505], [0.367, 11.169, 6.446], [6.97, 5.142, 11.035], [9.587, 10.06, 8.507], [0.891, 2.845, 5.506], [4.226, 6.986, 11.088], [7.759, 11.044, 0.281], [10.279, 7.512, 2.907], [1.247, 1.619, 0.154], [6.028, 11.414, 2.752], [8.494, 1.707, 4.39], [8.681, 10.234, 5.707], [0.296, 4.285, 10.777], [11.391, 9.157, 0.778], [3.281, 4.17, 4.44], [4.944, 6.313, 3.109], [3.829, 7.765, 5.12], [1.961, 9.097, 6.804], [7.318, 8.656, 3.599], [3.947, 1.736, 2.925], [4.217, 1.892, 10.831], [1.689, 5.506, 8.763], [0.414, 2.254, 8.4], [9.419, 3.058, 0.183], [10.983, 8.628, 5.758], [6.738, 11.352, 7.664], [4.302, 11.129, 4.975], [10.078, 6.819, 11.4], [7.959, 5.719, 1.893], [3.069, 3.693, 7.254], [1.135, 10.286, 9.358], [1.264, 6.887, 11.052], [2.973, 11.403, 1.256], [8.804, 7.118, 4.889], [4.795, 9.039, 2.224], [4.823, 4.519, 9.617], [11.063, 7.691, 8.599], [9.232, 5.195, 9.725], [1.781, 3.537, 1.801], [1.665, 0.388, 4.113]], "Zr": [[3.999, 10.972, 2.975], [1.208, 9.851, 5.033], [0.056, 9.633, 7.826], [1.065, 3.841, 7.339], [7.029, 9.791, 1.997], [9.175, 5.765, 3.424]]}}, "structure_relaxed_by_dft": {"cubic_cell_side_angstrom": 11.405, "positions_angstrom": {"Hf": [[3.117, 2.105, 1.147], [0.122, 7.282, 1.365], [9.387, 9.079, 4.192], [5.817, 3.374, 11.086], [8.894, 5.05, 0.279], [7.759, 9.534, 7.51], [7.962, 3.426, 5.32], [3.471, 7.73, 3.228], [11.223, 5.994, 9.702], [0.011, 3.101, 0.938]], "La": [[10.791, 1.179, 4.761], [9.494, 2.977, 9.034], [2.281, 0.903, 9.298], [6.391, 7.111, 5.251], [6.04, 11.344, 9.932], [5.445, 3.032, 7.73], [4.264, 9.96, 7.084], [6.777, 0.128, 5.082], [5.894, 6.767, 1.079], [2.681, 8.479, 9.817], [6.179, 6.607, 8.939], [8.325, 1.392, 1.778], [1.149, 4.729, 3.889], [0.714, 11.044, 1.784], [2.826, 5.067, 10.782], [10.192, 6.575, 6.643], [5.21, 3.917, 3.285], [3.101, 1.905, 5.37], [9.145, 9.105, 10.679], [3.24, 6.079, 6.779]], "O": [[4.261, 3.965, 0.998], [6.021, 2.577, 5.339], [1.796, 6.78, 2.554], [6.236, 9.25, 6.109], [6.697, 2.931, 1.47], [8.057, 3.277, 7.256], [6.824, 2.248, 9.753], [8.656, 10.59, 2.888], [9.786, 4.392, 4.798], [2.39, 9.488, 3.309], [10.744, 4.755, 8.011], [7.886, 7.478, 7.423], [10.748, 1.622, 2.259], [10.566, 4.908, 1.945], [3.901, 10.415, 9.527], [0.989, 5.616, 5.994], [7.244, 4.962, 4.282], [11.047, 10.256, 3.772], [7.423, 8.344, 0.577], [5.587, 5.455, 6.965], [4.222, 7.721, 8.2], [6.998, 9.165, 9.366], [3.824, 1.028, 7.513], [0.294, 11.217, 6.415], [6.921, 5.133, 11.011], [9.489, 10.129, 8.519], [0.854, 2.848, 5.508], [4.163, 6.977, 10.953], [7.782, 10.998, 0.299], [10.303, 7.482, 2.984], [1.271, 1.673, 0.14], [6.022, 0.012, 2.719], [8.479, 1.777, 4.33], [8.716, 10.24, 5.722], [0.298, 4.298, 10.752], [11.26, 9.147, 0.813], [3.281, 4.252, 4.549], [4.931, 6.324, 3.104], [3.78, 7.767, 5.136], [1.953, 9.251, 6.915], [7.396, 8.494, 3.479], [3.939, 1.779, 2.959], [4.221, 1.854, 10.84], [1.714, 5.631, 8.735], [0.373, 2.257, 8.427], [9.403, 3.047, 0.167], [11.008, 8.652, 5.774], [6.636, 11.32, 7.641], [4.318, 11.141, 4.967], [10.045, 6.793, 0.013], [7.917, 5.767, 1.884], [3.02, 3.605, 7.334], [0.991, 10.333, 9.401], [1.24, 6.883, 11.071], [2.978, 0.025, 1.277], [8.801, 7.122, 4.937], [4.83, 9.035, 2.265], [4.827, 4.422, 9.578], [11.01, 7.764, 8.657], [9.175, 5.232, 9.719], [1.758, 3.545, 1.85], [1.677, 0.4, 4.111]], "Zr": [[4.005, 10.979, 2.973], [1.228, 9.881, 5.057], [11.371, 9.732, 7.813], [1.025, 3.83, 7.331], [7.015, 9.75, 1.996], [9.127, 5.782, 3.433]]}}, "run_times": ["melt and quench on the learned potential PET-MAD-S 1.6 (with VASP's single points, to correct its pressure), 6 runs (98 to 101 atoms): 8,328 to 14,614 s each on 4 vCPUs (AMD EPYC).", "r²SCAN+rVV10 relaxation in VASP, 6 runs (98 to 101 atoms): 490 to 8,984 s each on 16 vCPUs (AMD EPYC, Intel Xeon).", "r²SCAN response to a field in VASP, 4 runs (98 to 101 atoms): 2,161 to 4,485 s each on 16 vCPUs (AMD EPYC, Intel Xeon).", "r²SCAN+rVV10 force constants in VASP, 4 runs (98 to 101 atoms): 813 to 2,324 s each on 16 vCPUs (AMD EPYC, Intel Xeon).", "r²SCAN+rVV10 elastic constants in VASP, 6 runs (98 to 101 atoms): 2,057 to 4,675 s each on 16 vCPUs (AMD EPYC, Intel Xeon).", "HSE06 levels in VASP, 4 runs (98 to 101 atoms): 388 to 651 s each on 16 vCPUs (AMD EPYC, Intel Xeon).", "r²SCAN optical spectrum in VASP, 4 runs (98 to 101 atoms): 1,028 to 1,644 s each on 16 vCPUs (AMD EPYC).", "r²SCAN response to a field in VASP (again, by damped steps, as the Born charges had missed their sum rule) (101 atoms): 3,292 s on 16 vCPUs (Intel Xeon)."]}